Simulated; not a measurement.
{"formula": "Na2LiSnBr6", "space_group": "R3", "property": "Mössbauer parameters", "of": {"nucleus": "119Sn"}, "method": {"name": "r²SCAN+rVV10", "program": "dft", "known_error": "In our tests its isomer shifts missed 27 measured ones by 0.12 mm/s on average, and its splittings were typically a quarter off, and too large for tin(II)."}, "notes": ["The parameters are for atoms at rest. Velocities are for the γ ray of 23.87 keV. The splitting has the sign of eQVzz, for the excited level's tabulated quadrupole moment Q of −132 mb (Stone, IAEA, INDC(NDS)-0833, 2021).", "The hyperfine field rests on the calculated magnetic order, leaves out its orbital and dipolar parts, and isn't given as a value. At Sb in Pd₂MnSb it was 15% too large (Phys. Rev. C 13, OSTI 7362589).", "The isomer shift is against CaSnO₃ or SnO₂, from the density at the nucleus by a straight line that is fitted to the measured shifts of 27 sites. How well it ranks similar crystals hasn't been tested.", "Spin–orbit coupling is left out, which can move the gradients at and beside Sn. In our tests it moved some heavy elements' by next to nothing, and Bi's in Bi₂Se₃ by over half.", "The gradients are those of the magnetic state, whose order, uneven filling of the orbitals or slight distortion can give a site a gradient or an asymmetry that the structure's symmetry forbids.", "The remaining notes are on the crystal's structure and ground state.", "r²SCAN+rVV10 can choose the wrong magnetic order, or give one to a crystal that really has none."], "caution": "The crystal's structure or ground state is in some doubt; see the notes after the results.", "values": {"sites": {"Sn": {"isomer_shift_mm_per_s": 2.84, "quadrupole_splitting_mm_per_s": -0.01, "Vzz_1e21_V_per_m2": 0.154, "asymmetry": 0, "Vzz_axis": "along c", "contact_hyperfine_field_T": null}}}, "structure": {"cell": {"a": 6.988, "c": 20.647}, "sites": [["Na", "3a", 0, 0, 0], ["Na", "3a", 0, 0, 0.4972], ["Li", "3a", 0, 0, 0.6697], ["Sn", "3a", 0, 0, 0.3221], ["Br", "9b", 0.0042, 0.3574, 0.0716], ["Br", "9b", 0.0073, 0.6688, 0.2508]], "relaxed_in": "r²SCAN+rVV10", "starting_structure": "a calculated one from the Alexandria database"}, "ground_state": {"method": "r²SCAN+rVV10", "program": "dft", "energy_above_hull_meV_per_atom": 63, "magnetic_order": "antiferromagnetic"}, "notes_on_the_results": {"notes": ["At Sn the calculation gives a contact hyperfine field of size 610.2 T.", "By Löwdin's projections, Sn's valence shell holds 1.59 s and 1.71 p electrons, of which the p orbital along the axis of Vzz holds 0.57 electrons, and the two across it 0.57 each on average. These counts move charge from anions to cations, so they compare only between sites with like neighbours, and to about 0.03 electron. In our tests an imbalance of under 0.2 electron followed the gradient poorly. In a few test crystals an s electron was worth about +3.6 mm/s of shift, and a p electron −0.4.", "The remaining notes are on the crystal's structure and ground state.", "In r²SCAN+rVV10, a gap as narrow as this crystal's is often half the real one, or less.", "By the formula's charges, its Sn has a partly filled s shell, so in the real crystal those ions may split into two valences, and have no moments. In our tests the lowest forms of BaBiO₃, SrBiO₃ and BiO₂ had two Bi sites and no moments."]}, "run_times": {"this_property": ["r²SCAN+rVV10 single point with electric field gradients (20 atoms, 81 k-points, spin-polarised): 71 s on 16 vCPUs (Intel Xeon).", "r²SCAN+rVV10 single point (20 atoms, 81 k-points, spin-polarised): 26 s on 16 vCPUs (AMD EPYC).", "Together these used 26 vCPU-minutes."]}}